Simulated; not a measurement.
{"property": "charge levels of a point defect", "host": "litharge-type SnO", "formula": "SnO", "space_group": "P4/nmm", "defect": "N on a site of O", "symbol": "N_O", "method": "The defects' values and the gaps are calculated by DFT, and not measured. The main ones are the hybrid HSE06's, with r²SCAN's beside them where those were obtained. The program is the DFT code, a plane-wave PAW code, at 420 eV, with one mean-value k-point in each supercell. In every functional the cell is held at r²SCAN's lattice, and the host's sites and the distances between them are r²SCAN's. At each charge r²SCAN relaxed many starts in the small cell (sites, bonds made or broken, spins and random moves), and the best of those in the main cell. HSE06 then relaxed the best few at the charges that might be stable, with further starts where a carrier might settle on one atom. Charged cells have Kumagai and Oba's correction (Phys. Rev. B 89, 195205), by our own code, with the static permittivity. Band edges are the perfect crystal's in the same functional, a hybrid's from a coarse mesh plus r²SCAN's change to a fine one, and they aren't shifted to the measured gap. As a check of the size, r²SCAN's lowest structures were relaxed again in the large cell. There is no spin–orbit coupling, dispersion term or vibrational energy. Each run's spin is collinear and fixed. Open shells with no net spin were tried only on dangling bonds in a covalent crystal, or where some moments had turned over by themselves. Holes on separate anions were mostly tried only with parallel spins, so their net spin is undecided.", "known_error": "Against 60 measured levels of pairs, most of them in Si and none a deep one in an oxide, this method's HSE06 missed by 0.09 eV on average and by at most 0.42, so close levels or spins may be in the wrong order, and 14 of the 60 came out metastable or at or beyond a band's edge. Against 18 measured binding energies HSE06 missed by 0.21 eV on average and by at most 0.74, nearly always binding too strongly. Other functionals' values weren't checked against measurements. Levels in wide-gap oxides and nitrides are probably less sure, since they move with the share of exact exchange. The large cell moved about 95% of r²SCAN's levels and bindings by 0.09 eV or less, though it tends to move a layered host's further. Searching 61 defects again, with three times the random moves, found a lower state in HSE06 for 5 of them, by 0.2 to 0.5 eV, and at 7 of 183 stable charges.", "definitions": "Each charge has the lowest sites, shape and spin that were found for it, so a level may join states on unlike sites. Levels are thermodynamic. Stable charges, structures and unlabelled values are HSE06's. A level at or just beyond an edge is of a localised state, and may lie inside the real gap, above all where HSE06's is too narrow. Another functional's values are for the same charges, from its own valence band, and may lie outside its own gap. They're left out where no such state was obtained in it, or its lowest isn't counted. A state isn't counted if a carrier has over 30% of its weight spread on the far half of the atoms, so shallow, hydrogen-like levels are missing, and such a donor or acceptor shows as charged across the gap. Nor is one in which the host breaks down at an extreme charge, by joining its anions with more holes than the parts bring or by further atoms leaving their sites, though most that have a milder charge's shape do count, as do most pairs with v_O at +2. Such states weren't searched in full. A state's energy is its cell's less the perfect cell's, with its electrons exchanged at the valence band's top and no reservoir for its atoms. Its nearest atoms are in Å from its middle. An atom's moment is the spin in its share of the cell, which can be a neighbour's dangling bond's. A small v is a vacancy.", "notes_with_values_in_HSE06_unless_they_name_another_method": [], "band_gap_eV": {"HSE06": 0.61, "r2SCAN": 0.37}, "stable_charges_in_HSE06": [-1], "charge_transition_levels": [], "states": [{"method": "HSE06", "charge": -1, "stable_for_fermi_levels_eV": [0.0, 0.61], "net_spin_μB": 0, "structure": "One N lies on a 4-fold site of O, with 4 Sn at 2.16 Å and 4 O at 2.77 to 2.78 Å.", "energy_eV": {"HSE06": 184.368}, "of_which_Kumagai_Oba_correction_eV": 0.083, "nearest_atoms": ["N 0.00 0.00 0.00", "Sn 1.85 -0.01 1.12", "Sn -0.01 -1.84 -1.14", "Sn 0.01 1.84 -1.14", "Sn -1.85 0.01 1.12", "O 1.98 1.94 0.00", "O -1.98 -1.94 0.00", "O -1.97 1.96 -0.03", "O 1.96 -1.97 -0.02"]}], "search": {"charges_tried": [-3, -2, -1, 0, 1], "r2SCAN_relaxations_in_the_small_cell": 268, "r2SCAN_relaxations_in_the_main_cell": 5, "HSE06_relaxations": 1}, "host_crystal": {"lattice": "relaxed in r²SCAN", "primitive_cell_Å": ["3.8076 0.0000 0.0000", "0.0000 3.8076 0.0000", "0.0000 0.0000 4.9395"], "atoms_Å": ["Sn 0.9519 0.9519 1.1471", "Sn 2.8557 2.8557 3.7924", "O 2.8557 0.9519 0.0000", "O 0.9519 2.8557 0.0000"], "static_permittivity_in_r2SCAN_xx_yy_zz": [20.8, 20.8, 11.6], "supercells": {"small": {"atoms": 72, "nearest_image_Å": 11.3}, "main": {"atoms": 120, "nearest_image_Å": 13, "matrix": [[-1, -2, 2], [2, 1, 2], [-2, 3, 0]], "k_point": [0.23, -0.23, -0.25]}, "large": {"atoms": 240, "nearest_image_Å": 17}}}, "run_times": ["search of many r²SCAN relaxations, four at a time, in the small cell, 5 runs (72 atoms): 941 to 1,261 s each on 16 vCPUs (AMD EPYC).", "r²SCAN relaxation, in the main cell, 6 runs: 53 to 170 s each on 8 vCPUs (AMD EPYC).", "HSE06 band edges, in the primitive cell (4 atoms): 7 s on 32 vCPUs (AMD EPYC).", "r²SCAN band edges, in the primitive cell, 2 runs (4 atoms): 6 to 8 s each on 32 vCPUs (AMD EPYC).", "HSE06 relaxation, in the main cell, 2 runs: 6 to 7 s each on one H100.", "r²SCAN relaxation, in the large cell, 2 runs: 5 to 6 s each on one H100."]}